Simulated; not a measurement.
{"step": "Al(Cp)* → Al* + (Cp)*", "abbreviations": {"Cp": "cyclopentadienyl, C5H5"}, "face": "RuAl(100)", "about": "Part of a network of reactions for the thermal atomic layer deposition of RuAl on itself. The slab was cut from the crystal at rev-vdW-DF2's lattice (a = 2.993 Å), and is 8.8 Å thick, with its lowest 57% of atoms held and Al outermost. In rev-vdW-DF2 it had the lowest surface energy of 8 endings of 5 low-index faces that aren't polar, each in its smallest cell, at chemical potentials midway between those of the film's equilibria with its two neighbouring solids. In rev-vdW-DF2's tests of this slab with Cl, CO and an adatom, a finer k-mesh than the energies' moved an energy of adsorption by up to 0.02 eV (0.9%), a wider cell (where the site was the same) by 0.02 eV (0.9%), and more held layers by 0.02 eV (1.2%), where the percentages are of those energies' mean size.", "method": "Plane-wave PAW DFT in our DFT code. rev-vdW-DF2 made the structures and vibrations, from starts that learned potentials proposed, and r²SCAN+rVV10, optB88-vdW and RPBE are single points on those structures. optB88-vdW is close kin to rev-vdW-DF2, so their agreement shows little, and RPBE has no dispersion, so it binds large fragments too weakly. A star marks what is adsorbed. Each fragment is alone in its cell on a clean face, where a film that grows is crowded and rough. Energies are electronic, with no zero-point energy unless they say so. The slab is Al48Ru36, with its lowest 48 atoms held, in a cell of 1.07 nm² by 27.5 Å, with a dipole correction. Its k-mesh is 2×2 shifted for structures and 3×3 for energies, which are extrapolated from a Gaussian smearing of 0.2 eV. Each energy had a search for lower electronic states. rev-vdW-DF2's also tested for a magnet, and the other methods have spin only where it found one. Wavenumbers are with the slab held still, so by the reduced mass the stretch of a bond to one of its atoms is too low, by up to about half where that atom is much the lighter. Reactants and products are each at their lowest found, and apart, from runs that aren't among those timed here. Free molecules and solids were relaxed in rev-vdW-DF2 too, in cells and meshes of their own, and each method has one cutoff for them and the slab. Atoms count as bonded within 1.22 times the sum of their covalent radii plus 0.1 Å, and hollows of different stacking aren't told apart.", "search": "The learned potential PET-MAD began 32 scans, and refined the lowest, which it also tried at 24 other places. Another learned potential climbed from 32 copies of the lowest tops. DFT tried 1 of the lowest paths, and a lower one may exist. Moves between sites and conformers are taken to be faster than the step. One calculator jumped between all these structures, which is the likely cause of any warning on its trajectory's energy.", "known_errors": ["Against 15 barriers of small molecules on Ru, Rh, Ir and NiAl, derived from measurements (three are those of functionals that match molecular beams, one of them RPBE), the mean absolute error was 0.41 eV (46% of the mean size) in rev-vdW-DF2, 0.50 (55%) in r²SCAN+rVV10, 0.35 (39%) in optB88-vdW and 0.16 (18%) in RPBE. On average rev-vdW-DF2 put the 7 from the gas 0.56 eV (77%) too low, the 5 splittings on the surface 0.29 eV (31%) too low and the 3 recombinations 0.28 eV (22%) too high. In rev-vdW-DF2, 29 differences between them of over 0.2 eV (0.87 on average) were 58% off, and 86% had the right sign. So rev-vdW-DF2 missed our pass mark (0.2 eV and 25%, with differences under 50% off and 85% right in sign). RPBE met it. Trends between faces are barely tested. No measured case had a halogen, a precursor or a large ligand, or was on Mo or a silicide.", "In all 26 whole reactions that were checked against tabulated enthalpies (of metal halides, carbonyls and RuO₄), all four methods put the way from the gaseous precursor to the film too far uphill, by a mean 1.6 to 1.9 eV a molecule (47% to 57% of the mean size). Their spread doesn't show this error, and how it's shared among the steps is unknown.", "A random 162 steps were searched again on PET-MAD alone, about three times as hard and from another seed. In rev-vdW-DF2 its top was over 0.1 eV lower (about 14% of a typical barrier) in 24, and that much higher in 11. Only 10 of the lower ones were converged saddles that lead to the products, and those were at most 0.5 eV lower.", "As a test of the program alone, VASP made r²SCAN+rVV10 single points on the same structures for 1099 steps of smaller fragments without spin. Its barriers differed from our DFT code's by a mean 0.004 eV (0.6% of their mean size), and by at most 0.03."], "outcome": "The top is a saddle that was converged on DFT's forces, with a negative curvature along its mode. DFT relaxations from its two sides gave the structures before and after it. Those could stop at 0.05 eV/Å, so either may be a shelf and no true minimum. It's the highest point of a path of several stages, not all of which DFT followed.", "top_above_the_reactants_eV": {"rev-vdW-DF2": 0.29, "r²SCAN+rVV10": 0.4, "optB88-vdW": 0.31, "RPBE": 0.58, "range": "0.29 eV, 73% of their mean size (0.11 eV without RPBE)"}, "top_above_the_free_molecule_eV": {"rev-vdW-DF2": -0.6, "r²SCAN+rVV10": -0.59, "optB88-vdW": -0.6, "RPBE": 0.16, "range": "0.76 eV, 156% of their mean size (0.01 eV without RPBE)", "signs": "differ, but only by RPBE's"}, "reaction_energy_eV": {"rev-vdW-DF2": -0.34, "r²SCAN+rVV10": -0.15, "optB88-vdW": -0.34, "RPBE": -0.09, "range": "0.25 eV, 109% of their mean size (0.19 eV without RPBE)", "signs": "agree"}, "rates": {"about": "By transition-state theory, at kT/h over the highest in free energy of the top and the two sides, with no tunnelling, diffusion or count of equivalent paths. Where two fragments meet, a constant is per site, and is to be multiplied by both coverages. The adsorbate's atoms vibrate harmonically on a rigid slab, with imaginary modes and those under 50 cm⁻¹ raised to that, which understates the entropy of what is loosely bound.", "°C": [200, 300, 400], "forward": {"rev-vdW-DF2_zero_point_change_to_the_top_eV": -0.06, "rev-vdW-DF2_prefactor_over_the_top_at_300_°C_per_s": "7.9e+11", "log10_rate_constant_per_s": {"rev-vdW-DF2": [9.5, 9.9, 10.3], "r²SCAN+rVV10": [8.3, 8.9, 9.4], "optB88-vdW": [9.3, 9.8, 10.1], "RPBE": [6.4, 7.3, 8.1], "range": [3.1, 2.6, 2.2], "range_without_RPBE": [1.2, 1.0, 0.9]}}, "backward": {"rev-vdW-DF2_zero_point_change_to_the_top_eV": -0.03, "rev-vdW-DF2_prefactor_over_the_top_at_300_°C_per_s": "2.4e+12", "log10_rate_constant_per_s": {"rev-vdW-DF2": [5.9, 7.1, 7.9], "r²SCAN+rVV10": [6.7, 7.7, 8.4], "optB88-vdW": [5.7, 6.9, 7.7], "RPBE": [5.5, 6.7, 7.6], "range": [1.2, 1.0, 0.8], "range_without_RPBE": [1.0, 0.8, 0.7]}}, "from_the_gas": {"about": "Of an ideal gas that is trapped at every collision, and then either leaves or takes this step, on 15 sites a nm².", "collisions_per_site_and_s_at_10_Pa": [8400.0, 7600.0, 7100.0], "log10_chance_per_collision": {"rev-vdW-DF2": [0.0, 0.0, 0.0], "r²SCAN+rVV10": [0.0, 0.0, -0.1], "optB88-vdW": [0.0, 0.0, 0.0], "RPBE": [-5.5, -5.1, -4.7], "range": [5.5, 5.1, 4.7], "range_without_RPBE": [0.0, 0.0, 0.1]}}}, "in_rev-vdW-DF2": {"apart": {"Al(Cp)*": "Al to 1 Al", "Al*": "Al to 4 Al", "(Cp)*": "C to 1 Al"}, "along_the_path": {"before": {"eV_against_the_top_on_the_structures_mesh": -0.08, "parting_Al1–C8_Å": 2.11, "bonded": "Al to 4 Al and 1 Ru"}, "top": {"eV_against_the_top_on_the_structures_mesh": 0.0, "parting_Al1–C8_Å": 2.4, "bonded": "Al to 4 Al"}, "after": {"eV_against_the_top_on_the_structures_mesh": -0.35, "parting_Al1–C8_Å": 3.39, "bonded": "Al to 4 Al; C to 1 Al (×2)"}}, "at_the_top": {"bonds_to_the_slab_Å": {"Al1–Al(s)": [2.66, 2.67, 2.92, 2.92]}, "own_bonds_Å": {"C2–C4": 1.44, "C4–C6": 1.4, "Al1–C8": 2.4, "C6–C8": 1.44, "C2–C10": 1.4, "C8–C10": 1.44}, "bader_charge_e": -0.72, "bader_charges_e": {"Al1": -0.0, "C2": -0.16, "C4": -0.17, "C6": -0.09, "C8": -0.34, "C10": -0.08}, "work_function_eV": {"clean": 3.36, "with_it": 3.66}, "largest_move_of_a_slab_atom_Å": 0.12, "wavenumbers_cm-1": "52i 35 71 113 130 148 170 176 223 578 583 679 684 727 794 800 844 845 971 986 1030 1037 1099 1218 1311 1352 1392 1425 3040 3053 3055 3118 3122", "structure_Å": "Al1 0.00 0.00 1.87; C2 -3.79 1.69 2.63; H3 -4.88 1.66 2.55; C4 -2.99 2.89 2.62; H5 -3.37 3.91 2.54; C6 -1.68 2.54 2.98; H7 -0.86 3.23 3.14; C8 -1.64 1.12 3.21; H9 -0.98 0.68 3.96; C10 -2.97 0.62 2.99; H11 -3.30 -0.41 3.16; Al(s) 0.23 -1.99 0.11; Al(s) -0.60 2.18 0.01; Al(s) 1.92 0.55 0.11; Al(s) -2.24 -0.28 0.01"}}, "notes": ["No barrier was sought between the gas and its adsorbed state."], "run_times": ["a search for a fragment's poses with the learned potential PET-MAD (95 atoms): 685 s on 16 vCPUs (AMD EPYC).", "a search for a step's saddles with the learned potential PET-MAD (95 atoms): 2,325 s on 16 vCPUs (AMD EPYC).", "rev-vdW-DF2 search for a saddle and its ends in our DFT code, with the learned potential PET-MAD choosing the steps, 2 runs (95 atoms): 498 to 807 s each on 16 vCPUs (AMD EPYC).", "rev-vdW-DF2 relaxation of a slab in our DFT code (84 atoms): 28 s on 16 vCPUs (AMD EPYC).", "rev-vdW-DF2 single point on a slab in our DFT code, with a search for lower electronic states, 3 runs (84 to 95 atoms): 16 to 334 s each on 16 vCPUs (AMD EPYC).", "r²SCAN+rVV10 single point on a slab in our DFT code, with a search for lower electronic states, 2 runs (84 to 95 atoms): 105 to 168 s each on 16 vCPUs (AMD EPYC).", "optB88-vdW single point on a slab in our DFT code, with a search for lower electronic states, 2 runs (84 to 95 atoms): 30 to 69 s each on 16 vCPUs (AMD EPYC).", "RPBE single point on a slab in our DFT code, with a search for lower electronic states, 2 runs (84 to 95 atoms): 25 to 62 s each on 16 vCPUs (AMD EPYC, Intel Xeon).", "searches for saddles and their ends with a learned potential, and not DFT (95 atoms): 30 s on one shared H100.", "rev-vdW-DF2 force constants of an adsorbate by finite differences in our DFT code, 2 runs (95 atoms): 673 to 680 s each on 16 vCPUs (AMD EPYC)."]}